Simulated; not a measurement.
{"formula": "ZnGeP2", "space_group": "I-42d", "property": "relaxed structure and ground state", "method": {"name": "r²SCAN+rVV10", "program": "dft", "in_general": "The crystal is relaxed with density functional theory in a plane-wave PAW code, using r²SCAN+rVV10, with spin. That is r²SCAN, a meta-GGA functional, with the nonlocal rVV10 term for dispersion forces. DFT starts from a learned potential's guess (PET-MAD or PET-OMat) where that lies near the starting structure, and from the starting structure too where the guess goes far. A few collinear magnetic orders are tried wherever a moment survives, and the relaxation keeps the starting symmetry unless such an order lowers it. All this is at 0 K, for perfectly ordered crystals, without zero-point energy, spin–orbit coupling or a Hubbard U."}, "structure": {"cell": {"a": 5.429, "c": 10.697}, "sites": [["Zn", "4a", 0, 0, 0], ["Ge", "4b", 0, 0, 0.5], ["P", "8d", 0.2538, 0.25, 0.125]], "relaxed_in": "r²SCAN+rVV10", "starting_structure": "a measured one from the Crystallography Open Database", "before_relaxation": {"space_group": "I-42d", "cell": {"a": 5.46, "c": 10.76}, "sites": [["Zn", "4a", 0, 0, 0], ["Ge", "4b", 0, 0, 0.5], ["P", "8d", 0.264, 0.25, 0.125]]}}, "values": {"volume_Å3_per_atom": 19.71, "density_g_per_cm3": 4.21, "formation_energy_eV_per_atom": -0.28, "cohesive_energy_eV_per_atom": 3.49, "band_gap_eV": 1.38, "least_direct_gap_eV": 1.56, "magnetic_order": "none"}, "measured": ["Measured at an unlisted temperature: a = 5.460 Å and c = 10.760 Å (Pfister, Acta Crystallographica 11, 221, 1958; COD 2310649). The relaxed volume is 1.7% smaller. In the measured cell, the relaxed fractional coordinates put every atom within 0.06 Å of its measured place."], "notes_on_the_results": {"notes": ["Relaxed ZnGeP₂: space group I-42d, 8 atoms in the primitive cell, 19.71 Å³ per atom, 4.21 g/cm³", "Neighbours: Zn has 4 P at 2.35 Å [ZnP₄ tetrahedron]. Ge has 4 P at 2.33 Å [GeP₄ tetrahedron]. P has 2 Ge at 2.33 Å and 2 Zn at 2.35 Å. The shortest Zn–Zn distance is 3.81 Å, Zn–Ge 3.81 Å and Ge–Ge 3.81 Å.", "Formation energy: −0.280 eV per atom, from hcp Zn (space group P6_3/mmc), Ge (space group Fd-3m) and black P (space group Cmce; measured enthalpies start from red P or else from white P, which lies higher).", "Magnetism: no moments survive from a start with parallel spins.", "Band gap (r²SCAN+rVV10): 1.38 eV, indirect, from Γ to a point near k = (0.14, 0, 1). The least direct gap is 1.56 eV, at Γ. Here k is in the reciprocal axes of the conventional cell."]}, "run_times": {"this_calculation": ["r²SCAN+rVV10 single point, 2 runs (8 atoms): 26 s (75 k-points, spin-polarised) and 46 s (245 k-points) on 4 vCPUs (Intel Xeon).", "r²SCAN+rVV10 relaxation (8 atoms, 75 k-points, 4 steps): 88 s on 4 vCPUs (Intel Xeon).", "r²SCAN+rVV10 single point with band energies, 2 runs (8 atoms, 75 k-points): 16 s (bands at 62 k-points) and 32 s (bands at 21 k-points) on 4 vCPUs (Intel Xeon).", "Together these used 14 vCPU-minutes."]}}